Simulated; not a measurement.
{"formula": "Rb2Pa2PuSe6", "space_group": "C2/m", "property": "plasma frequency and Fermi velocity", "method": {"name": "r²SCAN+rVV10", "program": "The DFT code and BoltzTraP2 26.3.1", "known_error": "In our tests on 28 metals, its plasma frequencies missed the measured ones by 13% in the median and were mostly too high, most of all in the magnets Fe and FeSn, at 1.7 and 2.6 times the measured."}, "notes": ["BoltzTraP2 interpolated the bands from 462 irreducible k-points. The sums over the Fermi surface are at 300 K, without spin–orbit coupling. The plasma frequency is Drude's, unscreened. All electrons are taken to have one mean free path λ, which isn't calculated. Correlations that make electrons heavier are left out.", "In reality an actinide's 5f bands are much changed by spin–orbit coupling and by correlation, which are left out, so these figures are only a rough guide wherever those bands reach the Fermi level.", "These are the figures of the magnetic order that is given, and can change much with that order.", "The remaining notes are on the crystal's structure and ground state.", "Few compounds of Pa have been made, so a missing competing phase is likelier than usual.", "A partly filled 5f shell has several states in r²SCAN, and a calculation can end in one that is up to 0.1 eV per atom above the lowest, with another gap and another ranking of the magnetic orders.", "The ground state's moments on protactinium and plutonium are the spins alone, without the orbital moments that spin–orbit coupling brings. The real moments on protactinium and plutonium, and their order, may be quite different, or they may vanish.", "r²SCAN puts the filled 5f levels of protactinium and plutonium too high and the empty ones too low, which can close a gap, and then makes its magnetic order unreliable.", "r²SCAN+rVV10 can give a metal moments that are too large, or that the real one lacks, and can choose the wrong order."], "caution": "Some of these results are doubtful; see the notes after them.", "values": {"plasma_frequency_eV": 0.3, "rms_fermi_velocity_1e5_m_per_s": 0.65, "resistivity_times_mean_free_path_1e-16_ohm_m2": 385, "lowest_plasma_frequency_eV": 0.12, "highest_plasma_frequency_eV": 0.4, "resistivity_times_mean_free_path_along_best_axis_1e-16_ohm_m2": 215, "resistivity_times_mean_free_path_along_worst_axis_1e-16_ohm_m2": null, "spin_polarisation_of_current_percent": 100}, "structure": {"cell": {"a": 7.348, "b": 12.763, "c": 8.374, "beta": 106.58}, "sites": [["Rb", "4g", 0, 0.1642, 0], ["Pa", "4h", 0, 0.3342, 0.5], ["Pu", "2c", 0, 0, 0.5], ["Se", "4i", 0.2774, 0, 0.3018], ["Se", "8j", 0.2342, 0.1714, 0.6966]], "relaxed_in": "r²SCAN+rVV10", "starting_structure": "a calculated one from the Alexandria database"}, "ground_state": {"method": "r²SCAN+rVV10", "program": "dft", "energy_above_hull_meV_per_atom": 26, "magnetic_order": "ferromagnetic", "kind_of_order_is_decided_in_this_method": false}, "notes_on_the_results": {"notes": ["The plasma frequency is 0.40 eV along a, 0.31 along b and 0.12 normal to the ab plane, with a root mean square of 0.30.", "The resistivity times λ is 215 × 10⁻¹⁶ Ω m² along a, 360 along b and 2700 normal to the ab plane, with a harmonic mean of 385. A product of over 999 isn't given as a value, since it is only rough, and the k-mesh's noise can make it far too low.", "The mean plasma frequency is 0.30 eV for the majority spin and 0.00 eV for the minority spin, which add in squares. In these sums the two spins have 0.27 and 0.00 states per eV and atom. With one relaxation time, the current's spin polarisation is 100%, in favour of the majority spin.", "A plasma frequency under 0.2 eV may be mostly the k-mesh's noise.", "The remaining notes are on the crystal's structure and ground state.", "The magnetic order is undecided, since the lowest states are too close to rank with confidence.", "Spin–orbit coupling takes the ground state's density of states at the Fermi level from 0.37 to 0.48 per eV per atom."]}, "run_times": {"this_property": ["r²SCAN+rVV10 single point with band energies, 5 runs (11 atoms, 240 k-points, spin-polarised): from 2.2 min (bands at 72 k-points) to 6.6 min (bands at 160 k-points) on 16 vCPUs, summing to 24 min.", "BoltzTraP2, band interpolation and Boltzmann transport, 3 runs (11 atoms, 10 bands): from 3 s (72 irreducible k-points) to 4 s (462 irreducible k-points) on 4 vCPUs (Intel Xeon), summing to 10 s.", "Together these used 6.5 vCPU-hours."]}}